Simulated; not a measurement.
{"material": "CrB on ZnSe(001)", "family": "metallic compounds on III–V and II–VI semiconductors", "design": {"semiconductor": "ZnSe", "face": "(001)", "contact": "CrB"}, "name": "CrB on ZnSe(001)", "semiconductor": "ZnSe", "semiconductor_face": "(001)", "contact": "CrB", "contact_structure": "relaxed from COD 9008948", "contact_space_group": "Cmcm", "spin": "none, so any magnetic order is left out", "terminating_element": null, "segregated_element": null, "method": "Periodic cells of alternating semiconductor and contact, each with two interfaces and its own orientation of the contact, which takes the strain. The learned potential PET-MAD chose each cell's endings and arrangement. Our DFT code then relaxed all but the semiconductor's middle in r²SCAN (PAW, 480 eV). A barrier joins r²SCAN's Fermi level to the bulk's HSE06 band edges through the electrostatic potential in that middle, with spin–orbit coupling in the valence edge. It and the interface energy are means of the cell's two interfaces. The interface energy is against the bulk semiconductor and the strained contact, whose strain energy is the learned potential's, at the chemical potentials given, which are in the middle of any range that is left free, and against the pure element for any added atoms. That with no reservoir has each cell at the potentials that favour it least, of those that the two crystals allow. A relaxation has settled once its forces are under 0.12 eV/Å and the next step promises under 0.03 eV, or once they are under 0.35 eV/Å and two steps have gained under 0.03 eV.", "check_against_measurements": {"summary": "This method failed its comparison with measurements on such contacts. Against 47 published barriers of cleanly laid contacts on III–V crystals, nearly all pure metals and two on an antimony-covered face, it was 0.30 eV off (root mean square), and 0.19 eV too low on average. The difference between two contacts on one crystal was 0.22 eV off, which is worse than the 0.17 eV of predicting none, though the difference between two semiconductors under one metal did beat that. These compounds, the ordered alloys and interface energies are unchecked. So these values are this method's, and aren't known to be a real contact's.", "properties": {}}, "notes": ["every interface is clean and at 0 K; the search lets the outer 3 to 4 Å of each crystal mix, which for a reactive metal can take up most or all of the contact, as that may be only 11 Å thick", "the search is short and can miss the lowest arrangement, and the barriers have no image lowering or band bending", "the k-mesh is shifted to leave out the zone's centre, so states at a band's very edge aren't sampled; a negative barrier means that the Fermi level lies in the band, and its size is rough", "VASP supplied the band edges' small steps from the k-mesh to the true extrema, and the spin–orbit shift", "the comparison with measurements above has no II–VI crystal; in a separate one, electron barriers on ZnS, ZnTe and CdTe were nearly 0.4 eV too low"], "caution": "Some of these results are doubtful; see the notes after them.", "electron_barrier_eV": 1.16, "hole_barrier_eV": 1.13, "hse06_band_gap_eV": 2.29, "interface_energy_J_per_m2": 2.39, "interface_energy_with_no_reservoir_J_per_m2": 3.17, "values_are": "means over the cells", "cells_without_a_result": 0, "barrier_standard_error_eV": 0.21, "barrier_standard_error_is": "from these cells' scatter", "chemical_potentials_against_the_elements_eV": {"Zn": -0.85, "Se": -0.85, "Cr": -0.54, "B": -0.54}, "cells": [{"contact_face": "(010)", "contact_strains_percent": [-2.3, -2.4], "area_angstrom2": 64.2, "formula": "B64Cr64Se36Zn31", "electron_barrier_eV": 0.72, "hole_barrier_eV": 1.57, "interface_energy_J_per_m2": 2.31, "rough_electron_barriers_at_the_semiconductors_upper_and_lower_faces_from_the_field_in_its_middle_eV": [1.26, 0.18], "k_mesh": [4, 4, 1], "largest_force_eV_per_angstrom": 0.09, "relaxation_settled": true, "thickest_mixed_layer_angstrom": 0.0, "contact_atoms": 128, "contact_atoms_over_3.6_angstrom_from_the_semiconductors": 96, "structure_from_the_learned_potential": {"lattice_angstrom": [[8.015, 0.0, 0.0], [0.0, 8.015, 0.0], [-1.86, -3.888, 39.97]], "species": ["Cr", "Cr", "Cr", "Cr", "Cr", "Cr", "Cr", "Cr", "B", "B", "B", "B", "B", "B", "B", "B", "B", "B", "B", "B", "B", "B", "B", "B", "Cr", "Cr", "Cr", "Cr", "Cr", "Cr", "Cr", "Cr", "Se", "Se", "Se", "Se", "Zn", "Zn", "Zn", "Zn", "Se", "Se", "Se", "Se", "Zn", "Zn", "Zn", "Zn", "Se", "Se", "Se", "Se", "Zn", "Zn", "Zn", "Zn", "Se", "Se", "Se", "Se", "Zn", "Zn", "Zn", "Zn", "Se", "Se", "Se", "Se", "Zn", "Zn", "Zn", "Zn", "Se", "Se", "Se", "Se", "Zn", "Zn", "Zn", "Zn", "Se", "Se", "Se", "Se", "Zn", "Zn", "Zn", "Zn", "Se", "Se", "Se", "Se", "Zn", "Zn", "Zn", "Se", "Se", "Se", "Se", "Cr", "Cr", "Cr", "Cr", "Cr", "Cr", "Cr", "Cr", "B", "B", "B", "B", "B", "B", "B", "B", "B", "B", "B", "B", "B", "B", "B", "B", "Cr", "Cr", "Cr", "Cr", "Cr", "Cr", "Cr", "Cr", "Cr", "Cr", "Cr", "Cr", "Cr", "Cr", "Cr", "Cr", "B", "B", "B", "B", "B", "B", "B", "B", "B", "B", "B", "B", "B", "B", "B", "B", "Cr", "Cr", "Cr", "Cr", "Cr", "Cr", "Cr", "Cr", "Cr", "Cr", "Cr", "Cr", "Cr", "Cr", "Cr", "Cr", "B", "B", "B", "B", "B", "B", "B", "B", "B", "B", "B", "B", "B", "B", "B", "B", "Cr", "Cr", "Cr", "Cr", "Cr", "Cr", "Cr", "Cr"], "cartesian_positions_angstrom": [[7.022, 0.876, -15.313], [5.017, 6.891, -15.311], [1.009, 6.893, -15.308], [3.012, 4.885, -15.307], [3.011, 0.882, -15.306], [5.02, 2.889, -15.304], [1.015, 2.888, -15.303], [7.018, 4.883, -15.303], [5.025, 0.868, -14.649], [3.004, 6.901, -14.642], [7.01, 6.898, -14.643], [1.019, 0.872, -14.643], [1.019, 4.877, -14.634], [7.017, 2.893, -14.636], [3.008, 2.898, -14.633], [5.024, 4.877, -14.634], [8.022, 5.89, -13.728], [4.019, 1.883, -13.727], [4.015, 5.891, -13.727], [8.025, 1.882, -13.726], [6.02, 3.883, -13.618], [2.012, 7.895, -13.614], [6.017, 7.886, -13.612], [2.014, 3.89, -13.595], [6.023, 1.867, -13.026], [2.012, 5.897, -12.996], [6.021, 5.886, -12.994], [2.016, 1.885, -12.99], [8.025, 7.894, -12.996], [4.015, 7.896, -12.994], [4.018, 3.89, -12.967], [8.026, 3.889, -12.966], [0.067, 1.805, -11.325], [3.967, 1.81, -11.32], [3.991, 5.984, -11.297], [0.018, 5.986, -11.295], [6.024, 3.736, -11.185], [2.013, 1.918, -9.772], [2.007, 5.996, -9.746], [6.011, 6.214, -9.448], [6.016, 3.978, -8.658], [6.009, 0.318, -8.557], [2.005, 3.954, -8.492], [2.005, 7.97, -8.4], [4.045, 3.991, -7.097], [7.982, 3.992, -7.094], [4.115, 8.015, -7.067], [7.907, 8.018, -7.07], [4.021, 5.996, -5.701], [4.011, 2.011, -5.68], [-0.013, 5.999, -5.702], [-0.005, 2.012, -5.68], [6.011, 2.004, -4.25], [6.011, 6.011, -4.25], [2.004, 2.004, -4.25], [2.004, 6.011, -4.25], [6.011, 4.007, -2.834], [6.011, 8.014, -2.834], [2.004, 4.007, -2.834], [2.004, 8.014, -2.834], [0.0, 8.014, -1.417], [0.0, 4.007, -1.417], [4.007, 8.014, -1.417], [4.007, 4.007, -1.417], [0.0, 2.004, 0.0], [0.0, 6.011, 0.0], [4.007, 2.004, 0.0], [4.007, 6.011, 0.0], [2.004, 6.011, 1.417], [2.004, 2.004, 1.417], [6.011, 6.011, 1.417], [6.011, 2.004, 1.417], [2.004, 8.014, 2.834], [2.004, 4.007, 2.834], [6.011, 8.014, 2.834], [6.011, 4.007, 2.834], [4.007, 4.007, 4.25], [4.007, 8.014, 4.25], [0.0, 4.007, 4.25], [0.0, 0.0, 4.25], [3.99, 6.008, 5.662], [3.99, 2.006, 5.661], [0.01, 6.024, 5.665], [0.012, 1.989, 5.665], [6.008, 2.009, 7.081], [6.009, 6.008, 7.085], [2.005, 5.91, 7.097], [2.007, 2.107, 7.1], [6.263, 4.007, 8.463], [5.687, 0.002, 8.47], [2.031, -0.001, 8.55], [1.844, 4.009, 8.597], [4.079, 4.009, 9.194], [7.812, 0.008, 9.314], [2.288, 8.015, 11.005], [0.065, 5.979, 11.167], [4.22, 2.097, 11.169], [0.064, 2.048, 11.17], [4.229, 5.916, 11.173], [0.153, 8.013, 12.816], [2.154, 2.001, 12.817], [2.152, 6.007, 12.817], [6.158, 2.003, 12.84], [6.158, 6.009, 12.842], [4.155, 4.005, 12.844], [0.145, 4.007, 12.842], [4.171, 8.011, 12.845], [2.149, 4.003, 13.436], [6.167, -0.0, 13.442], [6.16, 4.005, 13.452], [2.157, 8.011, 13.45], [0.148, 2.001, 13.55], [0.148, 6.007, 13.551], [4.156, 6.005, 13.56], [4.154, 1.997, 13.56], [1.159, 0.993, 14.469], [7.158, 7.019, 14.478], [1.159, 4.999, 14.475], [3.149, 7.016, 14.474], [3.143, 3.008, 14.479], [7.156, 3.011, 14.481], [5.169, 0.99, 14.484], [5.167, 4.999, 14.486], [1.156, 7.013, 15.136], [3.151, 0.995, 15.14], [7.164, 0.997, 15.144], [5.16, 3.004, 15.145], [1.153, 3.004, 15.144], [3.152, 5.002, 15.145], [7.163, 5.006, 15.146], [5.164, 7.01, 15.149], [3.156, 7.01, 16.78], [1.152, 5.006, 16.78], [3.155, 3.003, 16.78], [1.152, 1.0, 16.779], [7.163, 7.01, 16.78], [5.159, 5.007, 16.782], [7.163, 3.003, 16.781], [5.16, 0.999, 16.781], [1.152, 7.009, 17.418], [7.163, 5.006, 17.422], [1.152, 3.002, 17.42], [7.163, 0.998, 17.42], [5.16, 7.009, 17.422], [3.155, 5.006, 17.421], [5.159, 3.002, 17.421], [3.155, 0.998, 17.419], [2.154, 6.008, 18.445], [0.15, 4.004, 18.446], [2.154, 2.0, 18.445], [0.151, 8.011, 18.445], [6.162, 6.008, 18.446], [4.157, 4.004, 18.446], [6.161, 2.0, 18.446], [4.157, 8.011, 18.446], [0.151, 6.008, 19.083], [6.162, 4.004, 19.084], [0.151, 2.0, 19.083], [6.162, 8.012, 19.084], [4.158, 6.008, 19.083], [2.154, 4.004, 19.083], [4.158, 2.0, 19.083], [2.154, 8.011, 19.083], [2.155, 6.009, 20.724], [0.151, 4.005, 20.723], [2.155, 2.001, 20.724], [0.151, 8.012, 20.724], [6.162, 6.008, 20.724], [4.158, 4.004, 20.723], [6.162, 2.001, 20.724], [4.158, 8.012, 20.724], [0.151, 6.008, 21.361], [6.162, 4.004, 21.36], [0.151, 2.0, 21.361], [6.162, 8.011, 21.362], [4.158, 6.008, 21.36], [2.154, 4.004, 21.36], [4.158, 2.0, 21.361], [2.154, 8.011, 21.361], [1.153, 5.006, 22.386], [7.164, 3.002, 22.385], [1.153, 0.998, 22.386], [7.164, 7.01, 22.387], [5.16, 5.005, 22.384], [3.156, 3.002, 22.385], [5.16, 0.998, 22.387], [3.157, 7.01, 22.386], [7.164, 5.006, 23.026], [5.161, 3.002, 23.026], [7.165, 0.999, 23.028], [5.161, 7.009, 23.028], [3.157, 5.006, 23.026], [1.153, 3.003, 23.026], [3.157, 0.999, 23.027], [1.153, 7.01, 23.028]]}, "structure_relaxed_in_r2scan": {"lattice_angstrom": [[8.015, 0.0, 0.0], [0.0, 8.015, 0.0], [-1.855, -3.885, 39.963]], "species": ["Cr", "Cr", "Cr", "Cr", "Cr", "Cr", "Cr", "Cr", "B", "B", "B", "B", "B", "B", "B", "B", "B", "B", "B", "B", "B", "B", "B", "B", "Cr", "Cr", "Cr", "Cr", "Cr", "Cr", "Cr", "Cr", "Se", "Se", "Se", "Se", "Zn", "Zn", "Zn", "Zn", "Se", "Se", "Se", "Se", "Zn", "Zn", "Zn", "Zn", "Se", "Se", "Se", "Se", "Zn", "Zn", "Zn", "Zn", "Se", "Se", "Se", "Se", "Zn", "Zn", "Zn", "Zn", "Se", "Se", "Se", "Se", "Zn", "Zn", "Zn", "Zn", "Se", "Se", "Se", "Se", "Zn", "Zn", "Zn", "Zn", "Se", "Se", "Se", "Se", "Zn", "Zn", "Zn", "Zn", "Se", "Se", "Se", "Se", "Zn", "Zn", "Zn", "Se", "Se", "Se", "Se", "Cr", "Cr", "Cr", "Cr", "Cr", "Cr", "Cr", "Cr", "B", "B", "B", "B", "B", "B", "B", "B", "B", "B", "B", "B", "B", "B", "B", "B", "Cr", "Cr", "Cr", "Cr", "Cr", "Cr", "Cr", "Cr", "Cr", "Cr", "Cr", "Cr", "Cr", "Cr", "Cr", "Cr", "B", "B", "B", "B", "B", "B", "B", "B", "B", "B", "B", "B", "B", "B", "B", "B", "Cr", "Cr", "Cr", "Cr", "Cr", "Cr", "Cr", "Cr", "Cr", "Cr", "Cr", "Cr", "Cr", "Cr", "Cr", "Cr", "B", "B", "B", "B", "B", "B", "B", "B", "B", "B", "B", "B", "B", "B", "B", "B", "Cr", "Cr", "Cr", "Cr", "Cr", "Cr", "Cr", "Cr"], "cartesian_positions_angstrom": [[7.012, 0.872, -15.314], [5.014, 6.892, -15.312], [1.008, 6.895, -15.306], [3.005, 4.877, -15.303], [3.003, 0.875, -15.304], [5.017, 2.888, -15.315], [1.009, 2.889, -15.301], [7.013, 4.877, -15.314], [5.018, 0.868, -14.646], [2.997, 6.896, -14.632], [7.005, 6.895, -14.643], [1.012, 0.87, -14.632], [1.015, 4.877, -14.626], [7.008, 2.891, -14.632], [3.001, 2.893, -14.626], [5.021, 4.874, -14.633], [8.016, 5.887, -13.72], [4.013, 1.882, -13.719], [4.009, 5.887, -13.715], [8.018, 1.881, -13.713], [6.013, 3.88, -13.62], [2.005, 7.89, -13.608], [6.012, 7.885, -13.617], [2.007, 3.886, -13.593], [6.01, 1.865, -13.021], [2.002, 5.892, -12.995], [6.016, 5.885, -13.012], [2.01, 1.88, -12.982], [8.011, 7.888, -12.982], [4.013, 7.892, -12.98], [4.016, 3.887, -12.95], [8.014, 3.891, -12.949], [0.071, 1.812, -11.307], [3.94, 1.808, -11.305], [3.99, 5.982, -11.263], [0.007, 5.994, -11.265], [6.018, 3.736, -11.206], [2.005, 1.918, -9.755], [2.004, 6.004, -9.763], [6.009, 6.211, -9.482], [6.012, 3.963, -8.678], [6.007, 0.316, -8.556], [2.002, 3.962, -8.482], [2.001, 7.967, -8.378], [4.046, 3.99, -7.112], [7.975, 3.991, -7.111], [4.122, 8.012, -7.072], [7.895, 8.013, -7.073], [4.022, 5.99, -5.692], [4.014, 2.014, -5.673], [-0.014, 5.991, -5.692], [-0.007, 2.014, -5.673], [6.011, 2.004, -4.25], [6.011, 6.011, -4.25], [2.004, 2.004, -4.25], [2.004, 6.011, -4.25], [6.011, 4.007, -2.834], [6.011, 8.014, -2.834], [2.004, 4.007, -2.834], [2.004, 8.014, -2.834], [0.0, 8.014, -1.417], [0.0, 4.007, -1.417], [4.007, 8.014, -1.417], [4.007, 4.007, -1.417], [0.0, 2.004, 0.0], [0.0, 6.011, 0.0], [4.007, 2.004, 0.0], [4.007, 6.011, 0.0], [2.004, 6.011, 1.417], [2.004, 2.004, 1.417], [6.011, 6.011, 1.417], [6.011, 2.004, 1.417], [2.004, 8.014, 2.834], [2.004, 4.007, 2.834], [6.011, 8.014, 2.834], [6.011, 4.007, 2.834], [4.007, 4.007, 4.25], [4.007, 8.014, 4.25], [0.0, 4.007, 4.25], [0.0, 0.0, 4.25], [3.994, 6.008, 5.658], [3.995, 2.007, 5.658], [0.013, 6.023, 5.661], [0.014, 1.991, 5.661], [6.012, 2.013, 7.094], [6.011, 6.004, 7.095], [2.009, 5.906, 7.106], [2.009, 2.11, 7.106], [6.272, 4.008, 8.489], [5.69, 0.002, 8.47], [2.065, 0.0, 8.572], [1.838, 4.008, 8.599], [4.077, 4.003, 9.192], [7.829, -0.005, 9.277], [2.279, 8.011, 11.027], [0.06, 5.991, 11.158], [4.223, 2.102, 11.164], [0.071, 2.021, 11.166], [4.226, 5.913, 11.17], [0.148, 8.009, 12.819], [2.159, 2.007, 12.814], [2.15, 6.007, 12.814], [6.155, 2.004, 12.836], [6.161, 6.01, 12.838], [4.158, 4.004, 12.845], [0.147, 4.009, 12.836], [4.172, 8.018, 12.837], [2.151, 4.005, 13.446], [6.165, 0.0, 13.455], [6.163, 4.008, 13.458], [2.157, 8.014, 13.448], [0.149, 2.003, 13.533], [0.15, 6.011, 13.539], [4.158, 6.009, 13.54], [4.155, 2.0, 13.547], [1.161, 0.994, 14.462], [7.159, 7.019, 14.478], [1.158, 5.002, 14.472], [3.149, 7.019, 14.466], [3.145, 3.01, 14.478], [7.158, 3.011, 14.475], [5.166, 0.994, 14.482], [5.166, 5.002, 14.48], [1.158, 7.017, 15.142], [3.149, 0.994, 15.145], [7.162, 0.996, 15.143], [5.163, 3.007, 15.147], [1.156, 3.008, 15.141], [3.149, 5.006, 15.142], [7.16, 5.003, 15.145], [5.164, 7.017, 15.147], [3.157, 7.011, 16.755], [1.151, 5.008, 16.758], [3.157, 3.003, 16.758], [1.152, 1.001, 16.753], [7.165, 7.01, 16.758], [5.159, 5.01, 16.759], [7.165, 3.004, 16.759], [5.16, 1.001, 16.76], [1.153, 7.012, 17.418], [7.164, 5.008, 17.421], [1.152, 3.004, 17.419], [7.164, 1.001, 17.42], [5.16, 7.012, 17.421], [3.156, 5.008, 17.419], [5.16, 3.004, 17.421], [3.156, 1.0, 17.42], [2.155, 6.01, 18.44], [0.151, 4.006, 18.441], [2.154, 2.002, 18.44], [0.152, 8.014, 18.44], [6.162, 6.01, 18.441], [4.158, 4.006, 18.441], [6.162, 2.002, 18.442], [4.158, 8.013, 18.442], [0.152, 6.011, 19.083], [6.162, 4.006, 19.082], [0.151, 2.002, 19.084], [6.163, 8.012, 19.083], [4.158, 6.009, 19.084], [2.155, 4.005, 19.082], [4.156, 2.002, 19.084], [2.153, 8.014, 19.081], [2.155, 6.009, 20.718], [0.151, 4.005, 20.719], [2.154, 2.002, 20.718], [0.15, 8.013, 20.719], [6.162, 6.01, 20.718], [4.158, 4.006, 20.719], [6.162, 2.001, 20.718], [4.159, 8.013, 20.721], [0.151, 6.009, 21.363], [6.163, 4.006, 21.359], [0.151, 2.002, 21.363], [6.163, 8.013, 21.361], [4.158, 6.01, 21.36], [2.154, 4.005, 21.36], [4.158, 2.002, 21.36], [2.154, 8.013, 21.36], [1.152, 5.007, 22.384], [7.164, 3.005, 22.382], [1.153, 1.0, 22.384], [7.164, 7.012, 22.385], [5.16, 5.007, 22.38], [3.156, 3.004, 22.381], [5.16, 1.0, 22.382], [3.156, 7.012, 22.381], [7.161, 5.01, 23.045], [5.161, 3.003, 23.042], [7.164, 1.001, 23.045], [5.161, 7.009, 23.046], [3.155, 5.008, 23.042], [1.153, 3.002, 23.044], [3.156, 1.001, 23.046], [1.154, 7.01, 23.046]]}}, {"contact_face": "(110)", "contact_strains_percent": [2.2, -2.3], "area_angstrom2": 48.2, "formula": "B32Cr39Se28Zn23", "electron_barrier_eV": 1.56, "hole_barrier_eV": 0.73, "interface_energy_J_per_m2": 2.41, "rough_electron_barriers_at_the_semiconductors_upper_and_lower_faces_from_the_field_in_its_middle_eV": [1.64, 1.48], "k_mesh": [6, 4, 1], "largest_force_eV_per_angstrom": 0.046, "relaxation_settled": true, "thickest_mixed_layer_angstrom": 0.0, "contact_atoms": 71, "contact_atoms_over_3.6_angstrom_from_the_semiconductors": 47, "structure_from_the_learned_potential": {"lattice_angstrom": [[4.007, 4.007, 0.0], [-8.015, 4.007, 0.0], [-1.348, -0.616, 37.199]], "species": ["Cr", "Cr", "Cr", "Cr", "B", "B", "B", "B", "B", "B", "B", "B", "Cr", "Cr", "Cr", "Cr", "Cr", "Cr", "Cr", "Cr", "Se", "Se", "Se", "Zn", "Zn", "Zn", "Se", "Se", "Se", "Zn", "Zn", "Zn", "Se", "Se", "Se", "Zn", "Zn", "Zn", "Se", "Se", "Se", "Zn", "Zn", "Zn", "Se", "Se", "Se", "Zn", "Zn", "Zn", "Se", "Se", "Se", "Zn", "Zn", "Zn", "Se", "Se", "Se", "Zn", "Zn", "Zn", "Se", "Se", "Se", "Zn", "Zn", "Se", "Se", "Se", "Se", "Cr", "Cr", "Cr", "Cr", "Cr", "Cr", "Cr", "B", "B", "B", "B", "B", "B", "B", "B", "Cr", "Cr", "Cr", "Cr", "Cr", "Cr", "Cr", "Cr", "B", "B", "B", "B", "B", "B", "B", "B", "Cr", "Cr", "Cr", "Cr", "Cr", "Cr", "Cr", "Cr", "B", "B", "B", "B", "B", "B", "B", "B", "Cr", "Cr", "Cr", "Cr"], "cartesian_positions_angstrom": [[3.722, 4.063, -15.381], [1.707, 2.046, -15.378], [-3.31, 3.061, -15.366], [-1.306, 5.065, -15.364], [-1.809, 1.565, -14.636], [0.188, 3.562, -14.632], [-2.806, 6.578, -14.547], [-4.808, 4.572, -14.541], [-4.499, 6.266, -14.282], [0.516, 5.238, -14.285], [-1.501, 3.25, -14.251], [-6.485, 4.249, -14.202], [1.997, 3.771, -13.574], [-0.029, 1.787, -13.551], [-4.983, 2.739, -13.485], [-3.004, 4.779, -13.437], [-2.563, 2.266, -12.77], [-0.531, 4.308, -12.754], [-3.697, 7.411, -12.742], [-5.632, 5.47, -12.728], [0.495, 1.308, -11.239], [-3.748, 5.564, -11.206], [-0.37, 6.113, -11.208], [1.965, 3.8, -11.033], [-1.769, 3.288, -10.624], [-2.138, 6.127, -9.234], [2.011, 4.197, -8.654], [-6.011, 4.281, -8.462], [-2.011, 3.948, -8.341], [3.978, 4.034, -7.176], [0.139, 3.945, -7.152], [-4.146, 3.977, -6.974], [-4.009, 6.048, -5.673], [-0.002, 1.994, -5.667], [0.005, 5.949, -5.663], [-2.004, 2.004, -4.25], [-2.004, 6.011, -4.25], [2.004, 2.004, -4.25], [-2.004, 4.007, -2.834], [-6.011, 4.007, -2.834], [2.004, 4.007, -2.834], [0.0, 0.0, -1.417], [0.0, 4.007, -1.417], [-4.007, 4.007, -1.417], [0.0, 2.004, 0.0], [0.0, 6.011, 0.0], [-4.007, 6.011, 0.0], [-2.004, 6.011, 1.417], [2.004, 2.004, 1.417], [-2.004, 2.004, 1.417], [-6.011, 4.007, 2.834], [2.004, 4.007, 2.834], [-2.004, 4.007, 2.834], [0.0, 4.007, 4.25], [-4.007, 4.007, 4.25], [-8.014, 4.007, 4.25], [0.023, 6.007, 5.65], [-4.032, 6.014, 5.66], [-0.017, 2.006, 5.68], [-1.995, 5.898, 7.011], [1.986, 2.128, 7.105], [-2.017, 1.98, 7.161], [-6.029, 3.967, 8.393], [-1.89, 4.017, 8.527], [1.849, 4.03, 8.616], [-0.062, 0.064, 9.674], [-3.978, 4.216, 9.554], [-4.077, 6.039, 11.37], [0.574, 1.552, 11.512], [-2.757, 2.538, 11.74], [-0.824, 4.677, 11.768], [-4.282, 4.128, 12.954], [-1.2, 1.075, 12.954], [-2.285, 6.071, 12.97], [-6.854, 4.613, 13.68], [-4.81, 6.682, 13.681], [0.176, 5.64, 13.727], [-1.848, 3.651, 13.736], [1.619, 4.114, 14.344], [-0.344, 2.184, 14.401], [-5.378, 3.182, 14.427], [-3.37, 5.17, 14.457], [-5.075, 4.88, 14.775], [-0.031, 3.831, 14.78], [-3.058, 6.868, 14.798], [-2.027, 1.809, 14.802], [1.445, 2.356, 15.543], [-0.565, 0.356, 15.559], [-3.574, 3.368, 15.583], [-1.567, 5.374, 15.585], [0.896, 4.904, 16.373], [-6.109, 3.904, 16.388], [-1.106, 2.901, 16.373], [-4.107, 5.908, 16.385], [-4.635, 2.428, 17.163], [0.372, 1.422, 17.145], [-2.631, 4.43, 17.162], [2.377, 3.43, 17.144], [-2.315, 6.119, 17.52], [-1.314, 1.107, 17.504], [-4.319, 4.115, 17.518], [0.689, 3.11, 17.499], [-3.845, 7.647, 18.296], [-2.844, 2.637, 18.291], [-5.85, 5.644, 18.294], [-0.84, 4.642, 18.296], [1.639, 4.167, 19.084], [-5.376, 3.168, 19.1], [-0.366, 2.162, 19.084], [-3.373, 5.172, 19.099], [0.101, 5.703, 19.874], [-6.901, 4.692, 19.881], [-1.903, 3.699, 19.873], [-4.896, 6.697, 19.88], [-1.584, 5.384, 20.235], [-0.575, 0.371, 20.228], [-3.587, 3.38, 20.235], [1.426, 2.376, 20.228], [-3.105, 6.91, 21.034], [-2.109, 1.901, 20.985], [-5.107, 4.904, 21.026], [-0.104, 3.902, 20.985]]}, "structure_relaxed_in_r2scan": {"lattice_angstrom": [[4.007, 4.007, 0.0], [-8.015, 4.007, 0.0], [-1.329, -0.609, 37.211]], "species": ["Cr", "Cr", "Cr", "Cr", "B", "B", "B", "B", "B", "B", "B", "B", "Cr", "Cr", "Cr", "Cr", "Cr", "Cr", "Cr", "Cr", "Se", "Se", "Se", "Zn", "Zn", "Zn", "Se", "Se", "Se", "Zn", "Zn", "Zn", "Se", "Se", "Se", "Zn", "Zn", "Zn", "Se", "Se", "Se", "Zn", "Zn", "Zn", "Se", "Se", "Se", "Zn", "Zn", "Zn", "Se", "Se", "Se", "Zn", "Zn", "Zn", "Se", "Se", "Se", "Zn", "Zn", "Zn", "Se", "Se", "Se", "Zn", "Zn", "Se", "Se", "Se", "Se", "Cr", "Cr", "Cr", "Cr", "Cr", "Cr", "Cr", "B", "B", "B", "B", "B", "B", "B", "B", "Cr", "Cr", "Cr", "Cr", "Cr", "Cr", "Cr", "Cr", "B", "B", "B", "B", "B", "B", "B", "B", "Cr", "Cr", "Cr", "Cr", "Cr", "Cr", "Cr", "Cr", "B", "B", "B", "B", "B", "B", "B", "B", "Cr", "Cr", "Cr", "Cr"], "cartesian_positions_angstrom": [[3.712, 4.046, -15.385], [1.702, 2.038, -15.384], [-3.308, 3.044, -15.362], [-1.31, 5.046, -15.361], [-1.801, 1.549, -14.635], [0.187, 3.541, -14.63], [-2.805, 6.559, -14.548], [-4.807, 4.552, -14.544], [-4.508, 6.257, -14.273], [0.517, 5.221, -14.287], [-1.505, 3.238, -14.194], [-6.484, 4.229, -14.203], [1.996, 3.758, -13.561], [-0.009, 1.755, -13.571], [-4.972, 2.709, -13.478], [-3.033, 4.785, -13.461], [-2.59, 2.21, -12.757], [-0.495, 4.321, -12.749], [-3.679, 7.394, -12.743], [-5.635, 5.432, -12.736], [0.477, 1.304, -11.266], [-3.776, 5.556, -11.2], [-0.388, 6.121, -11.195], [2.07, 3.693, -11.02], [-1.908, 3.499, -10.726], [-2.091, 6.151, -9.103], [2.027, 4.202, -8.67], [-6.006, 4.328, -8.445], [-2.014, 3.924, -8.376], [3.966, 4.04, -7.165], [0.156, 3.935, -7.167], [-4.148, 3.984, -6.95], [-4.005, 6.055, -5.668], [-0.003, 2.002, -5.668], [0.006, 5.94, -5.673], [-2.004, 2.004, -4.25], [-2.004, 6.011, -4.25], [2.004, 2.004, -4.25], [-2.004, 4.007, -2.834], [-6.011, 4.007, -2.834], [2.004, 4.007, -2.834], [0.0, 0.0, -1.417], [0.0, 4.007, -1.417], [-4.007, 4.007, -1.417], [0.0, 2.004, 0.0], [0.0, 6.011, 0.0], [-4.007, 6.011, 0.0], [-2.004, 6.011, 1.417], [2.004, 2.004, 1.417], [-2.004, 2.004, 1.417], [-6.011, 4.007, 2.834], [2.004, 4.007, 2.834], [-2.004, 4.007, 2.834], [0.0, 4.007, 4.25], [-4.007, 4.007, 4.25], [-8.014, 4.007, 4.25], [0.019, 6.006, 5.652], [-4.033, 6.015, 5.658], [-0.032, 2.009, 5.679], [-1.999, 5.879, 7.004], [1.978, 2.146, 7.075], [-2.028, 1.98, 7.16], [-6.04, 3.972, 8.372], [-1.903, 4.016, 8.546], [1.828, 4.022, 8.613], [-0.072, 0.078, 9.634], [-4.008, 4.239, 9.543], [-4.108, 6.038, 11.408], [0.613, 1.501, 11.52], [-2.736, 2.519, 11.744], [-0.843, 4.696, 11.759], [-4.278, 4.1, 12.962], [-1.179, 1.067, 12.955], [-2.286, 6.107, 12.963], [-6.871, 4.632, 13.666], [-4.807, 6.667, 13.687], [0.176, 5.647, 13.706], [-1.84, 3.662, 13.69], [1.633, 4.115, 14.345], [-0.331, 2.187, 14.396], [-5.368, 3.186, 14.436], [-3.357, 5.165, 14.441], [-5.071, 4.878, 14.773], [-0.017, 3.831, 14.767], [-3.061, 6.873, 14.791], [-2.015, 1.811, 14.782], [1.44, 2.36, 15.546], [-0.562, 0.363, 15.555], [-3.554, 3.367, 15.602], [-1.559, 5.373, 15.598], [0.907, 4.906, 16.356], [-6.098, 3.901, 16.379], [-1.106, 2.901, 16.362], [-4.093, 5.907, 16.384], [-4.623, 2.426, 17.175], [0.38, 1.425, 17.15], [-2.621, 4.432, 17.179], [2.382, 3.427, 17.15], [-2.306, 6.119, 17.528], [-1.308, 1.107, 17.508], [-4.309, 4.115, 17.526], [0.693, 3.113, 17.5], [-3.839, 7.647, 18.298], [-2.831, 2.636, 18.298], [-5.841, 5.644, 18.287], [-0.828, 4.643, 18.306], [1.647, 4.171, 19.094], [-5.367, 3.171, 19.109], [-0.362, 2.162, 19.09], [-3.369, 5.171, 19.11], [0.11, 5.701, 19.879], [-6.891, 4.693, 19.881], [-1.891, 3.698, 19.879], [-4.888, 6.694, 19.883], [-1.579, 5.387, 20.25], [-0.567, 0.37, 20.239], [-3.578, 3.379, 20.244], [1.432, 2.378, 20.229], [-3.09, 6.908, 21.054], [-2.106, 1.906, 21.005], [-5.1, 4.907, 21.036], [-0.093, 3.901, 21.004]]}}, {"contact_face": "(010)", "contact_strains_percent": [-2.3, -2.4], "area_angstrom2": 80.3, "formula": "B80Cr80Se47Zn40", "electron_barrier_eV": 0.9, "hole_barrier_eV": 1.39, "interface_energy_J_per_m2": 2.47, "rough_electron_barriers_at_the_semiconductors_upper_and_lower_faces_from_the_field_in_its_middle_eV": [0.82, 0.98], "k_mesh": [4, 4, 1], "largest_force_eV_per_angstrom": 0.171, "relaxation_settled": true, "thickest_mixed_layer_angstrom": 0.0, "contact_atoms": 160, "contact_atoms_over_3.6_angstrom_from_the_semiconductors": 115, "structure_from_the_learned_potential": {"lattice_angstrom": [[4.007, 8.015, 0.0], [-8.015, 4.007, 0.0], [-1.455, 4.506, 40.934]], "species": ["Cr", "Cr", "Cr", "Cr", "Cr", "Cr", "Cr", "Cr", "Cr", "Cr", "B", "B", "B", "B", "B", "B", "B", "B", "B", "B", "B", "B", "B", "B", "B", "B", "B", "B", "B", "B", "Cr", "Cr", "Cr", "Cr", "Cr", "Cr", "Cr", "Cr", "Cr", "Cr", "Se", "Se", "Se", "Se", "Se", "Se", "Zn", "Zn", "Zn", "Zn", "Zn", "Se", "Se", "Se", "Se", "Se", "Zn", "Zn", "Zn", "Zn", "Zn", "Se", "Se", "Se", "Se", "Se", "Zn", "Zn", "Zn", "Zn", "Zn", "Se", "Se", "Se", "Se", "Se", "Zn", "Zn", "Zn", "Zn", "Zn", "Se", "Se", "Se", "Se", "Se", "Zn", "Zn", "Zn", "Zn", "Zn", "Se", "Se", "Se", "Se", "Se", "Zn", "Zn", "Zn", "Zn", "Zn", "Se", "Se", "Se", "Se", "Se", "Zn", "Zn", "Zn", "Zn", "Zn", "Se", "Se", "Se", "Se", "Se", "Zn", "Zn", "Zn", "Zn", "Zn", "Se", "Se", "Se", "Se", "Se", "Se", "Cr", "Cr", "Cr", "Cr", "Cr", "Cr", "Cr", "Cr", "Cr", "Cr", "B", "B", "B", "B", "B", "B", "B", "B", "B", "B", "B", "B", "B", "B", "B", "B", "B", "B", "B", "B", "Cr", "Cr", "Cr", "Cr", "Cr", "Cr", "Cr", "Cr", "Cr", "Cr", "Cr", "Cr", "Cr", "Cr", "Cr", "Cr", "Cr", "Cr", "Cr", "Cr", "B", "B", "B", "B", "B", "B", "B", "B", "B", "B", "B", "B", "B", "B", "B", "B", "B", "B", "B", "B", "Cr", "Cr", "Cr", "Cr", "Cr", "Cr", "Cr", "Cr", "Cr", "Cr", "Cr", "Cr", "Cr", "Cr", "Cr", "Cr", "Cr", "Cr", "Cr", "Cr", "B", "B", "B", "B", "B", "B", "B", "B", "B", "B", "B", "B", "B", "B", "B", "B", "B", "B", "B", "B", "Cr", "Cr", "Cr", "Cr", "Cr", "Cr", "Cr", "Cr", "Cr", "Cr"], "cartesian_positions_angstrom": [[-5.324, 7.919, -15.768], [-5.727, 5.102, -15.764], [-2.103, 10.313, -15.752], [-2.904, 4.688, -15.733], [3.077, 6.736, -15.736], [-0.141, 4.306, -15.728], [-2.5, 7.504, -15.731], [-0.545, 1.507, -15.687], [0.286, 7.115, -15.683], [-3.314, 1.892, -15.675], [-4.106, 6.31, -15.129], [-3.716, 9.113, -15.128], [1.068, 2.698, -15.112], [1.488, 5.534, -15.082], [-7.329, 3.922, -15.09], [-4.519, 3.477, -15.065], [-1.321, 5.898, -15.002], [-0.904, 8.695, -14.996], [-1.735, 3.1, -14.949], [1.879, 8.329, -14.945], [1.296, 4.107, -14.193], [-4.336, 4.902, -14.184], [-3.518, 10.527, -14.189], [-3.917, 7.714, -14.114], [-7.109, 5.311, -14.095], [-0.738, 10.099, -14.037], [1.715, 6.922, -14.003], [-1.146, 7.302, -13.992], [-1.535, 4.501, -13.953], [-1.938, 1.706, -13.927], [-5.504, 6.515, -13.529], [-5.086, 9.315, -13.491], [-5.935, 3.703, -13.454], [-2.796, 6.105, -13.439], [-2.382, 8.919, -13.454], [0.127, 5.686, -13.406], [-0.249, 2.893, -13.376], [-3.225, 3.34, -13.322], [3.38, 8.121, -13.342], [0.449, 8.484, -13.247], [1.472, 4.089, -11.947], [-4.402, 5.186, -11.779], [-3.489, 10.377, -11.786], [0.149, 6.824, -11.316], [-3.732, 2.018, -11.32], [-0.305, 1.57, -11.312], [-2.26, 7.39, -11.194], [-6.267, 5.85, -9.966], [-1.76, 10.141, -9.868], [1.706, 6.06, -9.628], [-1.99, 2.043, -9.65], [-2.078, 8.043, -8.697], [-1.96, 4.182, -8.62], [-6.033, 7.931, -8.547], [-5.961, 4.026, -8.409], [2.038, 8.026, -8.306], [-0.091, 3.997, -7.115], [-3.998, 8.004, -7.152], [-0.098, 8.004, -7.093], [-3.828, 4.029, -7.103], [-7.954, 3.983, -6.957], [-0.014, 10.025, -5.692], [-3.996, 6.03, -5.688], [-4.002, 9.959, -5.662], [0.006, 2.024, -5.652], [-0.013, 6.003, -5.684], [2.004, 6.011, -4.25], [-2.004, 2.004, -4.25], [-2.004, 6.011, -4.25], [-2.004, 10.018, -4.25], [-6.011, 6.011, -4.25], [2.004, 8.014, -2.834], [-2.004, 4.007, -2.834], [-2.004, 8.014, -2.834], [-6.011, 4.007, -2.834], [-6.011, 8.014, -2.834], [-4.007, 8.014, -1.417], [0.0, 0.0, -1.417], [0.0, 4.007, -1.417], [0.0, 8.014, -1.417], [-4.007, 4.007, -1.417], [-4.007, 10.018, 0.0], [0.0, 2.004, 0.0], [0.0, 6.011, 0.0], [0.0, 10.018, 0.0], [-4.007, 6.011, 0.0], [-2.004, 6.011, 1.417], [-2.004, 10.018, 1.417], [-6.011, 6.011, 1.417], [2.004, 6.011, 1.417], [-2.004, 2.004, 1.417], [-2.004, 8.014, 2.834], [-6.011, 4.007, 2.834], [-6.011, 8.014, 2.834], [2.004, 8.014, 2.834], [-2.004, 4.007, 2.834], [0.0, 4.007, 4.25], [0.0, 8.014, 4.25], [-4.007, 4.007, 4.25], [-4.007, 8.014, 4.25], [0.0, 0.0, 4.25], [-0.021, 6.023, 5.678], [-0.01, 10.014, 5.693], [-3.984, 6.004, 5.679], [-3.985, 10.016, 5.686], [-0.02, 2.006, 5.667], [-6.012, 5.995, 7.024], [1.997, 6.064, 7.039], [-2.012, 2.05, 7.086], [-2.0, 6.003, 7.123], [-1.994, 9.948, 7.125], [2.015, 4.022, 8.376], [-6.078, 3.995, 8.488], [2.041, 8.058, 8.528], [-2.05, 4.007, 8.564], [-1.931, 7.973, 8.617], [-4.036, 8.12, 9.831], [0.075, 3.975, 9.854], [-4.152, 4.152, 9.97], [-4.008, 12.004, 9.961], [0.147, 8.039, 10.068], [-4.612, 6.292, 11.298], [0.606, 5.924, 11.315], [-0.53, 10.017, 11.397], [-4.064, 10.01, 11.482], [0.07, 1.969, 11.494], [-2.157, 4.534, 11.951], [2.238, 5.512, 13.253], [-6.189, 6.525, 13.259], [-3.383, 6.163, 13.38], [-0.574, 5.796, 13.405], [2.7, 8.261, 13.416], [-6.632, 3.749, 13.409], [-0.174, 8.674, 13.422], [-3.757, 3.35, 13.429], [-2.982, 9.076, 13.433], [-0.96, 2.978, 13.457], [-4.607, 7.821, 13.942], [-1.787, 7.422, 13.965], [0.687, 4.196, 13.971], [1.037, 7.055, 13.991], [-5.002, 4.965, 14.0], [-2.549, 1.794, 14.054], [-4.209, 10.634, 14.108], [-1.39, 10.219, 14.096], [0.27, 1.387, 14.111], [-2.173, 4.596, 14.166], [-4.79, 6.41, 14.969], [0.847, 5.616, 14.979], [-4.397, 9.201, 15.003], [0.46, 2.815, 15.025], [1.248, 8.413, 15.037], [-1.575, 8.797, 15.042], [-5.19, 3.602, 15.043], [-1.973, 6.03, 15.054], [-7.977, 4.005, 15.078], [-2.377, 3.191, 15.089], [-5.975, 8.015, 15.636], [-3.192, 7.605, 15.667], [-0.365, 7.205, 15.68], [2.423, 6.797, 15.694], [-0.746, 4.412, 15.698], [-3.59, 4.816, 15.702], [-6.362, 5.22, 15.699], [-3.977, 1.994, 15.714], [-2.783, 10.401, 15.725], [-1.158, 1.609, 15.722], [-4.378, 9.209, 17.325], [-7.981, 4.004, 17.341], [1.235, 8.41, 17.334], [-1.572, 8.808, 17.331], [0.437, 2.806, 17.331], [-2.373, 3.204, 17.342], [-5.178, 3.602, 17.337], [0.836, 5.607, 17.321], [-1.973, 6.01, 17.33], [-4.778, 6.411, 17.322], [2.437, 6.807, 17.969], [-1.169, 1.601, 17.979], [-3.978, 1.998, 17.978], [-2.776, 10.412, 17.98], [-0.769, 4.406, 17.97], [-3.577, 4.807, 17.972], [-6.379, 5.207, 17.972], [-0.369, 7.207, 17.967], [-3.177, 7.609, 17.964], [-5.979, 8.012, 17.957], [2.236, 5.404, 18.989], [2.636, 8.21, 18.998], [-0.17, 8.609, 18.996], [-2.976, 9.009, 18.995], [-0.969, 3.005, 18.998], [-3.778, 3.404, 19.0], [-6.58, 3.804, 19.0], [-0.569, 5.807, 18.991], [-3.377, 6.209, 18.993], [-6.178, 6.611, 18.992], [1.034, 7.007, 19.63], [-2.574, 1.8, 19.634], [-1.372, 10.213, 19.635], [-4.176, 10.613, 19.633], [-2.174, 4.608, 19.634], [-4.978, 5.009, 19.634], [0.234, 1.402, 19.634], [-1.773, 7.408, 19.632], [-4.578, 7.81, 19.63], [0.635, 4.206, 19.629], [2.24, 5.403, 21.27], [2.639, 8.211, 21.269], [-0.173, 8.612, 21.272], [-2.973, 9.01, 21.276], [-0.971, 3.004, 21.271], [-3.778, 3.406, 21.277], [-6.576, 3.804, 21.277], [-0.573, 5.806, 21.27], [-3.377, 6.207, 21.278], [-6.175, 6.606, 21.274], [1.032, 7.008, 21.9], [-2.577, 1.801, 21.904], [-1.374, 10.216, 21.915], [-4.171, 10.614, 21.908], [-2.179, 4.606, 21.913], [-4.977, 5.005, 21.92], [0.236, 1.399, 21.907], [-1.778, 7.407, 21.913], [-4.574, 7.807, 21.914], [0.634, 4.203, 21.903], [0.834, 5.605, 22.921], [1.23, 8.412, 22.921], [-1.577, 8.811, 22.936], [-4.371, 9.211, 22.933], [-2.379, 3.203, 22.932], [-5.179, 3.604, 22.947], [-7.977, 4.004, 22.931], [-1.98, 6.006, 22.943], [-4.776, 6.406, 22.948], [0.436, 2.802, 22.927], [-0.376, 7.207, 23.565], [-3.982, 2.002, 23.574], [-2.771, 10.415, 23.589], [2.44, 6.808, 23.558], [-3.58, 4.807, 23.598], [-6.375, 5.205, 23.59], [-1.169, 1.6, 23.559], [-3.177, 7.607, 23.596], [-5.973, 8.008, 23.573], [-0.774, 4.406, 23.567]]}, "structure_relaxed_in_r2scan": {"lattice_angstrom": [[4.007, 8.015, 0.0], [-8.015, 4.007, 0.0], [-1.462, 4.506, 40.962]], "species": ["Cr", "Cr", "Cr", "Cr", "Cr", "Cr", "Cr", "Cr", "Cr", "Cr", "B", "B", "B", "B", "B", "B", "B", "B", "B", "B", "B", "B", "B", "B", "B", "B", "B", "B", "B", "B", "Cr", "Cr", "Cr", "Cr", "Cr", "Cr", "Cr", "Cr", "Cr", "Cr", "Se", "Se", "Se", "Se", "Se", "Se", "Zn", "Zn", "Zn", "Zn", "Zn", "Se", "Se", "Se", "Se", "Se", "Zn", "Zn", "Zn", "Zn", "Zn", "Se", "Se", "Se", "Se", "Se", "Zn", "Zn", "Zn", "Zn", "Zn", "Se", "Se", "Se", "Se", "Se", "Zn", "Zn", "Zn", "Zn", "Zn", "Se", "Se", "Se", "Se", "Se", "Zn", "Zn", "Zn", "Zn", "Zn", "Se", "Se", "Se", "Se", "Se", "Zn", "Zn", "Zn", "Zn", "Zn", "Se", "Se", "Se", "Se", "Se", "Zn", "Zn", "Zn", "Zn", "Zn", "Se", "Se", "Se", "Se", "Se", "Zn", "Zn", "Zn", "Zn", "Zn", "Se", "Se", "Se", "Se", "Se", "Se", "Cr", "Cr", "Cr", "Cr", "Cr", "Cr", "Cr", "Cr", "Cr", "Cr", "B", "B", "B", "B", "B", "B", "B", "B", "B", "B", "B", "B", "B", "B", "B", "B", "B", "B", "B", "B", "Cr", "Cr", "Cr", "Cr", "Cr", "Cr", "Cr", "Cr", "Cr", "Cr", "Cr", "Cr", "Cr", "Cr", "Cr", "Cr", "Cr", "Cr", "Cr", "Cr", "B", "B", "B", "B", "B", "B", "B", "B", "B", "B", "B", "B", "B", "B", "B", "B", "B", "B", "B", "B", "Cr", "Cr", "Cr", "Cr", "Cr", "Cr", "Cr", "Cr", "Cr", "Cr", "Cr", "Cr", "Cr", "Cr", "Cr", "Cr", "Cr", "Cr", "Cr", "Cr", "B", "B", "B", "B", "B", "B", "B", "B", "B", "B", "B", "B", "B", "B", "B", "B", "B", "B", "B", "B", "Cr", "Cr", "Cr", "Cr", "Cr", "Cr", "Cr", "Cr", "Cr", "Cr"], "cartesian_positions_angstrom": [[-5.327, 7.911, -15.789], [-5.734, 5.093, -15.781], [-2.104, 10.302, -15.762], [-2.894, 4.68, -15.752], [3.068, 6.728, -15.761], [-0.152, 4.304, -15.747], [-2.504, 7.496, -15.749], [-0.548, 1.497, -15.712], [0.282, 7.104, -15.709], [-3.322, 1.889, -15.702], [-4.111, 6.302, -15.131], [-3.72, 9.103, -15.128], [1.064, 2.692, -15.122], [1.487, 5.528, -15.092], [-7.334, 3.914, -15.1], [-4.521, 3.473, -15.079], [-1.327, 5.891, -15.004], [-0.913, 8.687, -15.012], [-1.729, 3.094, -14.969], [1.873, 8.322, -14.969], [1.299, 4.101, -14.2], [-4.345, 4.896, -14.188], [-3.527, 10.523, -14.191], [-3.926, 7.705, -14.123], [-7.111, 5.303, -14.105], [-0.751, 10.096, -14.049], [1.719, 6.918, -14.023], [-1.166, 7.302, -13.994], [-1.535, 4.49, -13.962], [-1.932, 1.693, -13.955], [-5.519, 6.51, -13.545], [-5.102, 9.318, -13.501], [-5.935, 3.706, -13.47], [-2.807, 6.086, -13.451], [-2.387, 8.915, -13.471], [0.118, 5.695, -13.432], [-0.256, 2.876, -13.405], [-3.202, 3.311, -13.377], [3.36, 8.128, -13.374], [0.441, 8.479, -13.279], [1.457, 4.084, -11.982], [-4.483, 5.165, -11.792], [-3.451, 10.388, -11.804], [0.148, 6.834, -11.33], [-3.692, 2.04, -11.304], [-0.342, 1.562, -11.302], [-2.207, 7.449, -11.27], [-6.3, 5.862, -9.975], [-1.702, 10.15, -9.865], [1.687, 6.064, -9.642], [-1.989, 2.055, -9.614], [-2.069, 8.036, -8.704], [-1.962, 4.191, -8.584], [-6.031, 7.939, -8.548], [-5.964, 4.041, -8.406], [2.035, 8.012, -8.295], [-0.086, 3.999, -7.104], [-3.982, 8.014, -7.162], [-0.117, 8.01, -7.101], [-3.84, 4.038, -7.089], [-7.947, 3.973, -6.957], [-0.013, 10.024, -5.683], [-3.996, 6.042, -5.675], [-4.002, 9.957, -5.649], [0.009, 2.02, -5.646], [-0.012, 6.01, -5.672], [2.004, 6.011, -4.25], [-2.004, 2.004, -4.25], [-2.004, 6.011, -4.25], [-2.004, 10.018, -4.25], [-6.011, 6.011, -4.25], [2.004, 8.014, -2.834], [-2.004, 4.007, -2.834], [-2.004, 8.014, -2.834], [-6.011, 4.007, -2.834], [-6.011, 8.014, -2.834], [-4.007, 8.014, -1.417], [0.0, 0.0, -1.417], [0.0, 4.007, -1.417], [0.0, 8.014, -1.417], [-4.007, 4.007, -1.417], [-4.007, 10.018, 0.0], [0.0, 2.004, 0.0], [0.0, 6.011, 0.0], [0.0, 10.018, 0.0], [-4.007, 6.011, 0.0], [-2.004, 6.011, 1.417], [-2.004, 10.018, 1.417], [-6.011, 6.011, 1.417], [2.004, 6.011, 1.417], [-2.004, 2.004, 1.417], [-2.004, 8.014, 2.834], [-6.011, 4.007, 2.834], [-6.011, 8.014, 2.834], [2.004, 8.014, 2.834], [-2.004, 4.007, 2.834], [0.0, 4.007, 4.25], [0.0, 8.014, 4.25], [-4.007, 4.007, 4.25], [-4.007, 8.014, 4.25], [0.0, 0.0, 4.25], [0.0, 6.027, 5.658], [0.005, 10.019, 5.683], [-3.985, 6.007, 5.664], [-3.963, 10.021, 5.667], [-0.021, 2.009, 5.651], [-6.019, 5.989, 7.02], [2.024, 6.084, 7.029], [-2.002, 2.056, 7.102], [-1.986, 6.022, 7.098], [-1.976, 9.968, 7.132], [2.035, 4.034, 8.332], [-6.078, 4.011, 8.493], [2.101, 8.059, 8.522], [-2.039, 4.042, 8.534], [-1.882, 7.978, 8.584], [-3.996, 8.14, 9.777], [0.103, 4.028, 9.817], [-4.135, 4.189, 9.944], [-3.978, 12.027, 10.058], [0.208, 8.072, 10.053], [-4.589, 6.334, 11.264], [0.612, 5.954, 11.283], [-0.427, 10.058, 11.3], [-4.015, 9.932, 11.43], [0.086, 2.108, 11.396], [-2.168, 4.527, 11.98], [2.212, 5.504, 13.274], [-6.202, 6.522, 13.274], [-3.4, 6.15, 13.388], [-0.586, 5.796, 13.405], [2.644, 8.238, 13.533], [-6.617, 3.754, 13.525], [-0.184, 8.659, 13.444], [-3.771, 3.34, 13.438], [-3.019, 9.046, 13.467], [-0.969, 2.97, 13.442], [-4.63, 7.809, 13.945], [-1.803, 7.409, 13.96], [0.667, 4.187, 13.977], [1.012, 7.043, 13.993], [-5.005, 4.956, 14.009], [-2.566, 1.79, 14.046], [-4.222, 10.625, 14.081], [-1.405, 10.202, 14.052], [0.248, 1.377, 14.064], [-2.179, 4.584, 14.163], [-4.796, 6.398, 14.98], [0.818, 5.606, 14.989], [-4.408, 9.193, 15.008], [0.434, 2.8, 15.02], [1.214, 8.406, 15.043], [-1.591, 8.787, 15.021], [-5.189, 3.583, 15.047], [-1.984, 6.023, 15.048], [-7.992, 3.996, 15.078], [-2.389, 3.176, 15.076], [-5.996, 8.007, 15.64], [-3.2, 7.589, 15.686], [-0.386, 7.196, 15.696], [2.404, 6.786, 15.704], [-0.763, 4.402, 15.71], [-3.602, 4.808, 15.716], [-6.37, 5.213, 15.702], [-3.994, 1.978, 15.715], [-2.795, 10.387, 15.725], [-1.179, 1.594, 15.728], [-4.389, 9.202, 17.312], [-7.997, 3.995, 17.33], [1.221, 8.404, 17.323], [-1.586, 8.798, 17.317], [0.42, 2.792, 17.32], [-2.386, 3.197, 17.332], [-5.196, 3.594, 17.326], [0.819, 5.598, 17.309], [-1.988, 5.999, 17.32], [-4.792, 6.395, 17.31], [2.424, 6.799, 17.975], [-1.182, 1.592, 17.985], [-3.991, 1.991, 17.983], [-2.788, 10.404, 17.984], [-0.783, 4.396, 17.979], [-3.591, 4.797, 17.983], [-6.394, 5.197, 17.979], [-0.382, 7.199, 17.976], [-3.19, 7.6, 17.975], [-5.992, 8.002, 17.959], [2.223, 5.395, 18.991], [2.623, 8.202, 19.003], [-0.183, 8.601, 19.002], [-2.989, 9.0, 19.001], [-0.982, 2.996, 19.003], [-3.791, 3.394, 19.006], [-6.594, 3.795, 19.006], [-0.582, 5.799, 18.998], [-3.39, 6.2, 19.0], [-6.191, 6.603, 18.994], [1.022, 7.0, 19.631], [-2.588, 1.791, 19.634], [-1.386, 10.204, 19.638], [-4.189, 10.605, 19.637], [-2.187, 4.6, 19.64], [-4.992, 4.998, 19.637], [0.22, 1.391, 19.639], [-1.786, 7.4, 19.634], [-4.592, 7.802, 19.634], [0.623, 4.198, 19.632], [2.227, 5.394, 21.278], [2.628, 8.205, 21.281], [-0.185, 8.605, 21.281], [-2.987, 9.002, 21.288], [-0.982, 2.996, 21.281], [-3.793, 3.398, 21.288], [-6.588, 3.795, 21.287], [-0.585, 5.798, 21.28], [-3.391, 6.2, 21.29], [-6.187, 6.6, 21.283], [1.021, 7.0, 21.907], [-2.587, 1.795, 21.913], [-1.386, 10.209, 21.926], [-4.182, 10.607, 21.919], [-2.192, 4.6, 21.924], [-4.99, 4.999, 21.933], [0.227, 1.391, 21.919], [-1.79, 7.4, 21.922], [-4.586, 7.799, 21.927], [0.622, 4.196, 21.915], [0.821, 5.599, 22.929], [1.221, 8.403, 22.926], [-1.587, 8.803, 22.942], [-4.384, 9.204, 22.94], [-2.39, 3.195, 22.937], [-5.191, 3.597, 22.957], [-7.989, 3.998, 22.94], [-1.989, 5.998, 22.951], [-4.788, 6.4, 22.959], [0.424, 2.796, 22.936], [-0.386, 7.202, 23.588], [-3.992, 1.992, 23.6], [-2.785, 10.407, 23.616], [2.428, 6.799, 23.583], [-3.594, 4.798, 23.631], [-6.387, 5.2, 23.62], [-1.179, 1.596, 23.584], [-3.188, 7.601, 23.624], [-5.986, 8.004, 23.6], [-0.787, 4.394, 23.592]]}}, {"contact_face": "(010)", "contact_strains_percent": [3.0, 2.9], "area_angstrom2": 80.3, "formula": "B71Cr72Se45Zn38", "electron_barrier_eV": 1.47, "hole_barrier_eV": 0.82, "interface_energy_J_per_m2": 2.37, "rough_electron_barriers_at_the_semiconductors_upper_and_lower_faces_from_the_field_in_its_middle_eV": [1.42, 1.53], "k_mesh": [4, 4, 1], "largest_force_eV_per_angstrom": 0.317, "relaxation_settled": true, "thickest_mixed_layer_angstrom": 0.0, "contact_atoms": 143, "contact_atoms_over_3.6_angstrom_from_the_semiconductors": 100, "structure_from_the_learned_potential": {"lattice_angstrom": [[4.007, 8.015, 0.0], [-8.015, 4.007, 0.0], [-3.371, 0.424, 40.077]], "species": ["Cr", "Cr", "Cr", "Cr", "Cr", "Cr", "Cr", "Cr", "Cr", "B", "B", "B", "B", "B", "B", "B", "B", "B", "B", "B", "B", "B", "B", "B", "B", "B", "Cr", "Cr", "Cr", "Cr", "Cr", "Cr", "Cr", "Cr", "Cr", "Se", "Se", "Se", "Se", "Se", "Zn", "Zn", "Zn", "Zn", "Se", "Se", "Se", "Se", "Se", "Zn", "Zn", "Zn", "Zn", "Zn", "Se", "Se", "Se", "Se", "Se", "Zn", "Zn", "Zn", "Zn", "Zn", "Se", "Se", "Se", "Se", "Se", "Zn", "Zn", "Zn", "Zn", "Zn", "Se", "Se", "Se", "Se", "Se", "Zn", "Zn", "Zn", "Zn", "Zn", "Se", "Se", "Se", "Se", "Se", "Zn", "Zn", "Zn", "Zn", "Zn", "Se", "Se", "Se", "Se", "Se", "Zn", "Zn", "Zn", "Zn", "Zn", "Se", "Se", "Se", "Se", "Se", "Zn", "Zn", "Zn", "Zn", "Se", "Se", "Se", "Se", "Se", "Cr", "Cr", "Cr", "Cr", "Cr", "Cr", "Cr", "Cr", "Cr", "B", "B", "B", "B", "B", "B", "B", "B", "B", "B", "B", "B", "B", "B", "B", "B", "B", "B", "Cr", "Cr", "Cr", "Cr", "Cr", "Cr", "Cr", "Cr", "Cr", "Cr", "Cr", "Cr", "Cr", "Cr", "Cr", "Cr", "Cr", "Cr", "B", "B", "B", "B", "B", "B", "B", "B", "B", "B", "B", "B", "B", "B", "B", "B", "B", "B", "Cr", "Cr", "Cr", "Cr", "Cr", "Cr", "Cr", "Cr", "Cr", "Cr", "Cr", "Cr", "Cr", "Cr", "Cr", "Cr", "Cr", "Cr", "B", "B", "B", "B", "B", "B", "B", "B", "B", "B", "B", "B", "B", "B", "B", "B", "B", "B", "Cr", "Cr", "Cr", "Cr", "Cr", "Cr", "Cr", "Cr", "Cr"], "cartesian_positions_angstrom": [[1.346, 2.954, -15.414], [0.018, 0.308, -15.406], [-1.331, 4.3, -15.4], [-0.021, 6.987, -15.392], [-5.311, 2.97, -15.384], [-2.664, 1.636, -15.381], [2.727, 5.638, -15.378], [-2.688, 8.344, -15.368], [-3.991, 5.635, -15.367], [0.688, 4.975, -14.826], [-3.303, 10.333, -14.808], [-4.665, 7.646, -14.779], [1.981, 7.659, -14.782], [-0.668, 2.303, -14.775], [-0.664, 8.968, -14.753], [-2.026, 6.319, -14.752], [-5.971, 4.959, -14.748], [-3.3, 3.643, -14.734], [-3.975, 2.29, -13.844], [1.373, 6.305, -13.835], [0.024, 3.665, -13.814], [-5.366, 6.324, -13.782], [-1.414, 7.665, -13.768], [-1.344, 0.928, -13.762], [-6.657, 3.645, -13.757], [-2.608, 4.964, -13.74], [3.373, 6.944, -13.318], [-0.604, 5.674, -13.288], [2.024, 4.336, -13.279], [0.637, 1.631, -13.261], [-2.004, 9.684, -13.228], [-3.414, 6.939, -13.188], [0.607, 8.237, -13.161], [-1.918, 2.928, -13.152], [-4.587, 4.321, -13.137], [-4.09, 9.109, -11.859], [-3.958, 2.231, -11.662], [0.099, 6.474, -11.189], [-0.109, 2.453, -11.191], [-4.029, 5.737, -11.149], [2.105, 5.9, -9.926], [-1.984, 6.057, -9.759], [-1.957, 1.96, -9.699], [-5.989, 6.006, -9.688], [-6.048, 3.886, -8.615], [-2.023, 8.144, -8.601], [2.042, 7.925, -8.491], [-2.023, 4.004, -8.421], [-5.972, 8.047, -8.408], [-0.104, 8.002, -7.149], [-4.151, 4.014, -7.108], [-7.906, 4.003, -7.102], [-3.864, 8.014, -7.068], [-0.008, 4.014, -7.022], [-0.0, 10.006, -5.691], [-4.012, 6.006, -5.662], [-4.005, 10.025, -5.656], [0.003, 1.99, -5.662], [-0.002, 6.032, -5.663], [2.004, 6.011, -4.25], [-2.004, 2.004, -4.25], [-2.004, 6.011, -4.25], [-2.004, 10.018, -4.25], [-6.011, 6.011, -4.25], [2.004, 8.014, -2.834], [-2.004, 4.007, -2.834], [-2.004, 8.014, -2.834], [-6.011, 4.007, -2.834], [-6.011, 8.014, -2.834], [-4.007, 8.014, -1.417], [0.0, 0.0, -1.417], [0.0, 4.007, -1.417], [0.0, 8.014, -1.417], [-4.007, 4.007, -1.417], [-4.007, 10.018, 0.0], [0.0, 2.004, 0.0], [0.0, 6.011, 0.0], [0.0, 10.018, 0.0], [-4.007, 6.011, 0.0], [-2.004, 6.011, 1.417], [-2.004, 10.018, 1.417], [-6.011, 6.011, 1.417], [2.004, 6.011, 1.417], [-2.004, 2.004, 1.417], [-2.004, 8.014, 2.834], [-6.011, 4.007, 2.834], [-6.011, 8.014, 2.834], [2.004, 8.014, 2.834], [-2.004, 4.007, 2.834], [0.0, 4.007, 4.25], [0.0, 8.014, 4.25], [-4.007, 4.007, 4.25], [-4.007, 8.014, 4.25], [0.0, 0.0, 4.25], [-0.016, 6.013, 5.664], [-0.018, 10.017, 5.654], [-4.027, 6.009, 5.688], [-3.994, 10.024, 5.654], [0.04, 1.999, 5.684], [-2.002, 2.003, 7.004], [2.005, 5.874, 7.045], [-2.002, 9.933, 7.099], [-2.015, 6.145, 7.102], [-5.995, 6.103, 7.186], [2.007, 7.978, 8.397], [-2.013, 4.002, 8.423], [-2.178, 8.058, 8.577], [-5.889, 8.065, 8.601], [-5.98, 3.95, 8.573], [-0.073, 7.982, 9.656], [0.038, 4.05, 9.745], [3.937, 8.086, 9.814], [-3.927, 3.926, 9.879], [-0.534, 6.061, 11.128], [0.406, 2.011, 11.176], [-3.364, 1.867, 11.325], [2.861, 6.171, 11.631], [-4.039, 5.998, 11.602], [-2.005, 6.644, 13.095], [-6.05, 5.469, 13.118], [-3.378, 3.985, 13.132], [0.678, 5.475, 13.14], [1.986, 8.095, 13.187], [-4.687, 8.118, 13.181], [-0.679, 2.661, 13.211], [-3.389, 10.708, 13.241], [-0.665, 9.442, 13.251], [-2.647, 8.717, 13.695], [-5.412, 3.405, 13.7], [-1.342, 4.682, 13.707], [1.312, 3.438, 13.727], [-0.027, 7.422, 13.742], [-0.003, 0.71, 13.765], [-2.663, 2.05, 13.835], [-4.024, 6.054, 13.812], [2.637, 6.086, 13.875], [-0.689, 6.058, 14.704], [-4.7, 4.712, 14.707], [-3.343, 7.403, 14.708], [0.663, 2.069, 14.74], [-2.035, 3.403, 14.744], [1.987, 4.728, 14.755], [0.656, 8.73, 14.768], [-2.028, 10.072, 14.763], [3.318, 7.423, 14.781], [-2.691, 5.394, 15.341], [-0.017, 4.075, 15.347], [-5.354, 6.736, 15.347], [-1.367, 8.044, 15.354], [-6.684, 4.082, 15.361], [-4.043, 2.734, 15.371], [-4.016, 9.391, 15.373], [1.301, 6.737, 15.377], [-1.343, 1.397, 15.392], [0.645, 8.739, 17.004], [3.327, 7.403, 17.008], [-2.022, 10.072, 16.996], [-0.688, 6.064, 16.986], [1.987, 4.73, 16.998], [-3.357, 7.4, 16.984], [-2.022, 3.397, 16.997], [0.653, 2.064, 16.995], [-4.694, 4.732, 16.984], [1.316, 6.734, 17.598], [-4.025, 9.405, 17.597], [-1.357, 8.069, 17.593], [-0.019, 4.064, 17.591], [-5.36, 6.734, 17.589], [-2.692, 5.398, 17.586], [-1.355, 1.393, 17.604], [-6.695, 4.064, 17.595], [-4.029, 2.728, 17.596], [1.984, 8.071, 18.614], [-3.356, 10.741, 18.612], [-0.69, 9.406, 18.61], [0.647, 5.399, 18.608], [-4.693, 8.068, 18.608], [-2.024, 6.733, 18.603], [-0.686, 2.73, 18.61], [-6.028, 5.4, 18.607], [-3.36, 4.066, 18.605], [2.652, 6.065, 19.214], [-2.692, 8.735, 19.211], [-0.023, 7.4, 19.21], [1.317, 3.396, 19.212], [-4.027, 6.068, 19.208], [-1.356, 4.733, 19.209], [-0.016, 0.726, 19.213], [-5.362, 3.398, 19.211], [-2.693, 2.063, 19.212], [1.988, 8.069, 20.842], [-3.358, 10.741, 20.844], [-0.69, 9.406, 20.842], [0.651, 5.398, 20.843], [-4.697, 8.07, 20.844], [-2.023, 6.734, 20.84], [-0.683, 2.726, 20.842], [-6.032, 5.401, 20.844], [-3.359, 4.063, 20.839], [2.652, 6.065, 21.446], [-2.696, 8.738, 21.445], [-0.02, 7.401, 21.442], [1.315, 3.396, 21.448], [-4.031, 6.069, 21.442], [-1.352, 4.731, 21.443], [-0.018, 0.723, 21.446], [-5.366, 3.396, 21.443], [-2.69, 2.058, 21.439], [3.321, 7.401, 22.459], [-2.028, 10.074, 22.461], [0.649, 8.736, 22.447], [1.981, 4.733, 22.463], [-3.363, 7.402, 22.456], [-0.686, 6.067, 22.459], [0.648, 2.06, 22.465], [-4.697, 4.733, 22.452], [-2.021, 3.394, 22.448], [-4.036, 9.404, 23.068], [-1.358, 8.07, 23.057], [1.317, 6.73, 23.064], [-5.37, 6.74, 23.068], [-2.692, 5.4, 23.047], [-0.013, 4.069, 23.071], [-6.7, 4.065, 23.065], [-4.03, 2.724, 23.052], [-1.354, 1.388, 23.062]]}, "structure_relaxed_in_r2scan": {"lattice_angstrom": [[4.007, 8.015, 0.0], [-8.015, 4.007, 0.0], [-3.352, 0.419, 40.178]], "species": ["Cr", "Cr", "Cr", "Cr", "Cr", "Cr", "Cr", "Cr", "Cr", "B", "B", "B", "B", "B", "B", "B", "B", "B", "B", "B", "B", "B", "B", "B", "B", "B", "Cr", "Cr", "Cr", "Cr", "Cr", "Cr", "Cr", "Cr", "Cr", "Se", "Se", "Se", "Se", "Se", "Zn", "Zn", "Zn", "Zn", "Se", "Se", "Se", "Se", "Se", "Zn", "Zn", "Zn", "Zn", "Zn", "Se", "Se", "Se", "Se", "Se", "Zn", "Zn", "Zn", "Zn", "Zn", "Se", "Se", "Se", "Se", "Se", "Zn", "Zn", "Zn", "Zn", "Zn", "Se", "Se", "Se", "Se", "Se", "Zn", "Zn", "Zn", "Zn", "Zn", "Se", "Se", "Se", "Se", "Se", "Zn", "Zn", "Zn", "Zn", "Zn", "Se", "Se", "Se", "Se", "Se", "Zn", "Zn", "Zn", "Zn", "Zn", "Se", "Se", "Se", "Se", "Se", "Zn", "Zn", "Zn", "Zn", "Se", "Se", "Se", "Se", "Se", "Cr", "Cr", "Cr", "Cr", "Cr", "Cr", "Cr", "Cr", "Cr", "B", "B", "B", "B", "B", "B", "B", "B", "B", "B", "B", "B", "B", "B", "B", "B", "B", "B", "Cr", "Cr", "Cr", "Cr", "Cr", "Cr", "Cr", "Cr", "Cr", "Cr", "Cr", "Cr", "Cr", "Cr", "Cr", "Cr", "Cr", "Cr", "B", "B", "B", "B", "B", "B", "B", "B", "B", "B", "B", "B", "B", "B", "B", "B", "B", "B", "Cr", "Cr", "Cr", "Cr", "Cr", "Cr", "Cr", "Cr", "Cr", "Cr", "Cr", "Cr", "Cr", "Cr", "Cr", "Cr", "Cr", "Cr", "B", "B", "B", "B", "B", "B", "B", "B", "B", "B", "B", "B", "B", "B", "B", "B", "B", "B", "Cr", "Cr", "Cr", "Cr", "Cr", "Cr", "Cr", "Cr", "Cr"], "cartesian_positions_angstrom": [[1.362, 2.958, -15.484], [0.021, 0.285, -15.472], [-1.336, 4.298, -15.477], [-0.011, 6.99, -15.463], [-5.334, 2.972, -15.463], [-2.651, 1.631, -15.46], [2.729, 5.624, -15.472], [-2.689, 8.335, -15.47], [-3.986, 5.645, -15.447], [0.682, 4.978, -14.878], [-3.324, 10.308, -14.836], [-4.65, 7.667, -14.827], [2.005, 7.648, -14.838], [-0.654, 2.297, -14.829], [-0.671, 8.974, -14.812], [-2.013, 6.315, -14.803], [-5.972, 4.962, -14.798], [-3.3, 3.646, -14.796], [-3.97, 2.292, -13.918], [1.391, 6.296, -13.905], [0.026, 3.663, -13.865], [-5.358, 6.332, -13.854], [-1.418, 7.672, -13.843], [-1.338, 0.937, -13.83], [-6.658, 3.648, -13.823], [-2.595, 4.959, -13.807], [3.38, 6.957, -13.35], [-0.597, 5.669, -13.351], [2.025, 4.331, -13.358], [0.652, 1.649, -13.33], [-2.014, 9.682, -13.264], [-3.406, 6.947, -13.246], [0.603, 8.235, -13.242], [-1.914, 2.944, -13.225], [-4.574, 4.332, -13.208], [-4.07, 9.064, -11.94], [-3.985, 2.247, -11.756], [0.049, 6.539, -11.224], [-0.063, 2.469, -11.201], [-4.02, 5.739, -11.185], [1.804, 5.924, -9.729], [-1.999, 6.079, -9.767], [-1.743, 1.96, -9.593], [-5.98, 5.988, -9.732], [-6.046, 3.872, -8.634], [-2.038, 8.167, -8.603], [2.025, 7.949, -8.408], [-2.021, 4.028, -8.412], [-5.985, 8.006, -8.382], [-0.153, 8.03, -7.113], [-4.169, 4.018, -7.113], [-7.868, 3.99, -7.079], [-3.857, 8.016, -7.051], [-0.018, 4.012, -6.988], [-0.007, 10.026, -5.68], [-4.012, 6.003, -5.663], [-4.002, 10.02, -5.645], [0.003, 1.981, -5.652], [-0.004, 6.043, -5.655], [2.004, 6.011, -4.25], [-2.004, 2.004, -4.25], [-2.004, 6.011, -4.25], [-2.004, 10.018, -4.25], [-6.011, 6.011, -4.25], [2.004, 8.014, -2.834], [-2.004, 4.007, -2.834], [-2.004, 8.014, -2.834], [-6.011, 4.007, -2.834], [-6.011, 8.014, -2.834], [-4.007, 8.014, -1.417], [0.0, 0.0, -1.417], [0.0, 4.007, -1.417], [0.0, 8.014, -1.417], [-4.007, 4.007, -1.417], [-4.007, 10.018, 0.0], [0.0, 2.004, 0.0], [0.0, 6.011, 0.0], [0.0, 10.018, 0.0], [-4.007, 6.011, 0.0], [-2.004, 6.011, 1.417], [-2.004, 10.018, 1.417], [-6.011, 6.011, 1.417], [2.004, 6.011, 1.417], [-2.004, 2.004, 1.417], [-2.004, 8.014, 2.834], [-6.011, 4.007, 2.834], [-6.011, 8.014, 2.834], [2.004, 8.014, 2.834], [-2.004, 4.007, 2.834], [0.0, 4.007, 4.25], [0.0, 8.014, 4.25], [-4.007, 4.007, 4.25], [-4.007, 8.014, 4.25], [0.0, 0.0, 4.25], [-0.026, 6.012, 5.657], [-0.045, 10.018, 5.64], [-4.035, 6.017, 5.669], [-4.017, 10.02, 5.642], [0.018, 2.006, 5.67], [-2.034, 2.012, 6.974], [1.99, 5.86, 7.032], [-2.033, 9.905, 7.073], [-2.028, 6.159, 7.079], [-6.008, 6.157, 7.133], [1.945, 7.978, 8.363], [-2.039, 4.017, 8.391], [-2.209, 8.048, 8.565], [-5.897, 8.067, 8.608], [-6.028, 3.993, 8.462], [-0.111, 7.96, 9.67], [0.007, 4.036, 9.721], [3.912, 8.297, 9.62], [-4.009, 3.866, 9.757], [-0.546, 6.034, 11.128], [0.332, 2.015, 11.188], [-3.663, 1.934, 11.201], [2.776, 6.097, 11.732], [-4.055, 6.027, 11.661], [-1.979, 6.648, 13.14], [-6.048, 5.455, 13.178], [-3.369, 3.982, 13.19], [0.692, 5.456, 13.171], [2.023, 8.101, 13.252], [-4.662, 8.088, 13.225], [-0.648, 2.668, 13.283], [-3.36, 10.718, 13.267], [-0.65, 9.433, 13.286], [-2.626, 8.71, 13.754], [-5.394, 3.402, 13.761], [-1.325, 4.68, 13.768], [1.332, 3.43, 13.797], [-0.0, 7.423, 13.783], [0.02, 0.7, 13.814], [-2.642, 2.047, 13.847], [-4.006, 6.048, 13.865], [2.67, 6.067, 13.926], [-0.668, 6.057, 14.736], [-4.68, 4.705, 14.747], [-3.318, 7.394, 14.752], [0.678, 2.063, 14.782], [-2.011, 3.394, 14.782], [2.009, 4.719, 14.803], [0.666, 8.735, 14.789], [-2.008, 10.064, 14.781], [3.349, 7.409, 14.81], [-2.656, 5.388, 15.4], [0.008, 4.088, 15.406], [-5.34, 6.728, 15.411], [-1.349, 8.032, 15.402], [-6.66, 4.066, 15.412], [-4.019, 2.736, 15.417], [-3.979, 9.38, 15.426], [1.316, 6.733, 15.422], [-1.327, 1.386, 15.437], [0.671, 8.74, 17.032], [3.343, 7.388, 17.038], [-2.0, 10.065, 17.027], [-0.666, 6.056, 17.014], [2.01, 4.726, 17.033], [-3.335, 7.392, 17.019], [-2.008, 3.386, 17.031], [0.666, 2.057, 17.026], [-4.67, 4.729, 17.019], [1.337, 6.73, 17.645], [-4.003, 9.398, 17.649], [-1.333, 8.064, 17.637], [0.002, 4.057, 17.643], [-5.34, 6.729, 17.643], [-2.67, 5.392, 17.637], [-1.332, 1.384, 17.651], [-6.676, 4.057, 17.643], [-4.008, 2.722, 17.643], [2.005, 8.064, 18.649], [-3.334, 10.734, 18.648], [-0.668, 9.399, 18.645], [0.669, 5.393, 18.645], [-4.67, 8.062, 18.648], [-2.001, 6.729, 18.64], [-0.667, 2.724, 18.648], [-6.008, 5.394, 18.643], [-3.339, 4.059, 18.643], [2.67, 6.061, 19.243], [-2.666, 8.726, 19.24], [-0.001, 7.393, 19.237], [1.338, 3.389, 19.24], [-4.002, 6.059, 19.239], [-1.337, 4.732, 19.238], [0.005, 0.718, 19.242], [-5.341, 3.392, 19.242], [-2.673, 2.055, 19.244], [2.009, 8.063, 20.888], [-3.338, 10.736, 20.887], [-0.669, 9.404, 20.885], [0.67, 5.394, 20.888], [-4.676, 8.066, 20.89], [-2.003, 6.727, 20.884], [-0.668, 2.72, 20.888], [-6.008, 5.392, 20.887], [-3.34, 4.055, 20.884], [2.673, 6.061, 21.482], [-2.672, 8.733, 21.483], [0.001, 7.396, 21.48], [1.336, 3.389, 21.482], [-4.009, 6.063, 21.482], [-1.332, 4.724, 21.48], [0.004, 0.718, 21.484], [-5.344, 3.389, 21.484], [-2.669, 2.053, 21.483], [3.343, 7.396, 22.485], [-2.006, 10.068, 22.489], [0.67, 8.732, 22.482], [2.003, 4.726, 22.485], [-3.341, 7.398, 22.485], [-0.664, 6.059, 22.484], [0.668, 2.053, 22.489], [-4.674, 4.726, 22.482], [-2.003, 3.391, 22.48], [-4.012, 9.405, 23.11], [-1.335, 8.065, 23.1], [1.342, 6.732, 23.109], [-5.35, 6.731, 23.111], [-2.67, 5.395, 23.091], [0.006, 4.053, 23.11], [-6.679, 4.058, 23.112], [-4.005, 2.72, 23.104], [-1.332, 1.385, 23.11]]}}], "notes_on_the_results": {"notes": ["in cells 1, 2, 3 and 4 the two interfaces together are rich in the semiconductor's anions, as the search could choose among a face's endings and add atoms; a real contact with fewer to draw on could have another barrier", "at electron barriers under 0.22 eV the Fermi level is inside r²SCAN's own conduction band, whose electrons may hold the barrier up", "the search could add or remove atoms at the chemical potentials given, as if from a reservoir, and the interface energy includes what that gained; had the two crystals been their only source, with pure elements left over, the same cells would give 3.17 J/m², or less if those elements reacted in turn", "the calculated gap is 0.2 to 0.4 eV narrower than the measured one"]}, "run_times": ["structure search with the learned potential PET-MAD, 6 runs (122 to 247 atoms): 796 to 1,610 s each on 16 vCPUs (AMD EPYC, Intel Xeon).", "r²SCAN relaxation in our DFT code, 4 runs (122 to 247 atoms): 228 to 1,644 s each on 16 vCPUs (AMD EPYC, Intel Xeon).", "r²SCAN single point in our DFT code (195 atoms): 370 s on 60 vCPUs (AMD EPYC).", "r²SCAN single point in our DFT code (122 atoms): 261 s on 16 vCPUs (AMD EPYC).", "r²SCAN single point in our DFT code, 2 runs (226 to 247 atoms): 423 to 472 s each on 60 vCPUs (AMD EPYC)."]}